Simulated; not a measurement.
{"formula": "GeSi", "crystal": "ordered SiGe", "space_group": "F-43m", "property": "how much a point defect lowers the lattice thermal conductivity", "of": {"defect": "Zn on Si's site", "site": "4c (0.25, 0.25, 0.25)", "charge": -1, "unpaired_electrons": 1, "masses_amu": {"Zn": 65.4, "Si": 28.1}, "1e20_per_cm3_as_percent_of_the_atoms": 0.21}, "method": {"programs": "VASP 6.6.1, with our own scripts for the relaxations and force constants", "steps": ["The defect's spin and starting structure were taken from a separate search of ours in VASP, among several structures.", "The aim was to relax it in r²SCAN in supercells of 64 and 216 sites, and in HSE06 and PBEsol in 64, in a uniform background charge, and to take its force constants from moving the nearby atoms by ±0.02 Å, for its scattering of phonons. The runs have a cutoff of 420 eV and one k-point, away from Γ, but for r²SCAN's relaxation in the small supercell, which has 4 symmetric ones."], "sites_in_the_supercells": {"small": 64, "large": 216}}, "no_result": "Relaxed in r²SCAN, in the small supercell with 4 symmetric k-points, its highest filled level lies only 0.04 eV below the lowest empty one of that spin. Its vibrations would then mix those levels, which force constants don't describe.", "structure": {"host": {"cell_in_Å": {"r²SCAN": {"a": 5.553}, "HSE06": {"a": 5.546}, "PBEsol": {"a": 5.56}}, "sites_in_r²SCAN": [["Ge", "4a", 0.0, 0.0, 0.0], ["Si", "4c", 0.25, 0.25, 0.25]], "starting_structure": "a calculated one from the Materials Project"}}, "notes": ["VASP prints its BRMIX warning once in a charged cell's first, rough run, since that starts from neutral atoms' density. That one is harmless."], "run_times": ["r²SCAN relaxation in VASP (64 atoms): 639 s on 32 vCPUs (AMD EPYC)."]}